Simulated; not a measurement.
{"material": "amorphous SiO₂/largely crystalline HfO₂ with an oxide layer of Ca", "family": "dipole layers between amorphous silica and largely crystalline hafnia", "design": {"dopant": "Ca", "codopant": null, "share": 50}, "added_cations_1e14_per_cm2": {"Ca": 7.26}, "method": "Learned potentials made this structure. NEP89 quenched the two films, and PET-MAD relaxed them, and then, with every mass set to 25 u, melted the middle of the stack at 5000 K, held it at 3200 K for 4.5 ps, cooled it to 1400 K in 9 ps and then to 100 K, and relaxed it. r²SCAN at 500 eV (PAW, Γ point, dipole correction) then relaxed it for up to 12 steps, towards 0.12 eV/Å. Atoms tagged 0 stayed where the potentials put them, and those tagged 2 moved as one body. The undoped stacks' and crystalline oxides' values were calculated beforehand in the DFT code, with the same PAW files. A threshold shift is the vacuum step of a blank, which is the same stack with a layer of HfO₂, less this stack's.", "check_against_measurements": "This method missed its check: for six elements, differences between mean shifts were 0.32 V off, where 0.25 was allowed and predicting no change gives 0.44. That supports a large change's direction, and not its size. The other quantities are unchecked. No measured shift was compared for Ca.", "limits": "There is no silicon channel, gate metal or fixed charge, and the layer was put at the interface by hand. The potentials have no explicit long-range electrostatics. PET-MAD's energies favour large dipoles more than r²SCAN's do, so it probably exaggerates differences between layers. The slab's free faces can set its gap. The melt's height is fixed by an assumed volume for each oxide, which the added thickness mostly repeats.", "note": "This is one small glass. Its step scatters from glass to glass by 0.6 to 1.2 V, depending on the layer, so only the mean of many is a prediction. A state's shares are as the DFT code divides it among the atoms, and another division would give other shares.", "zero_of_the_shifts": "The blank only adds HfO₂ to HfO₂, which should shift nothing, yet its vacuum step lies 0.26 ± 0.05 V from that of the stack with no layer, for an unknown cause. So the zero of these shifts is unsure by about that much, and those from the blank were mostly more negative than the measured ones.", "threshold_shift_of_all_cells_V": {"mean": -0.842, "standard_error": 0.079, "cells": 128, "mean_from_the_stack_with_no_layer": -0.578}, "r2SCAN": {"vacuum_step_hafnia_less_silica_eV": -0.343, "slab_gap_eV": 4.34, "highest_filled_state_shares": {"O": 0.95, "Si": 0.0, "Hf": 0.05, "Ca": 0.0}, "lowest_empty_state_shares": {"O": 0.44, "Si": 0.01, "Hf": 0.54, "Ca": 0.02}, "threshold_shift_V": -0.947, "largest_force_left_eV_per_angstrom": 0.107, "dopants": {"Ca": {"effective_coordination_number": 4.82, "oxygen_bond_angstrom": 2.349, "share_of_its_oxygens_on_Si": 0.65, "share_of_its_oxygens_on_Hf": 0.55}}, "Si_O_Si_bridges": 41, "oxygens_on_one_Si": 14, "O_O_bonds": 0}, "structure_from_the_learned_potentials": {"cell_angstrom": [10.5, 10.5, 29.0], "elements": "O Si O Si O O O Si Si Si Si O O O O O O O Si O O O O O O O O Si Si O O O Si Si Si Si O O O O O Si O Si Si O O Si O O O Si Si Si O O Si O O O O O O O O O O Si Si O O Si O O O Hf Hf O O O O Hf Hf O O Hf O O O Hf Hf O Hf O O O O O O Hf Hf Hf O Hf Hf O O O O O O O O O Hf Hf Hf O O O O Hf Hf O O O Hf O O Hf O Hf Hf O Hf O O O O Hf O O O O O Ca O Ca O Ca Ca Ca Ca O O O Ca O O Ca", "tags": "0001110010001000011100110010001011000011000011100001111111001111101111101221112211222212211111211122221112111111111222212222221111212121221222221111111111111111", "positions_angstrom": [[5.39, 8.342, 6.094], [2.246, 3.444, 6.178], [2.34, 6.485, 8.162], [3.771, 7.667, 11.165], [9.653, 5.216, 11.591], [6.652, 9.236, 14.378], [1.194, 2.421, 5.46], [0.856, 8.887, 6.676], [7.306, 3.987, 10.265], [4.861, 2.137, 6.792], [2.404, 6.354, 6.533], [0.125, 1.775, 7.785], [7.421, 0.278, 10.453], [1.341, 10.381, 6.239], [5.27, 7.155, 8.41], [6.27, 3.005, 6.804], [5.158, 4.375, 8.653], [3.8, 3.532, 10.811], [2.102, 1.039, 11.475], [7.212, 6.599, 14.098], [3.773, 2.955, 5.885], [7.704, 4.504, 8.688], [8.602, 7.908, 15.941], [3.293, 5.317, 13.188], [3.962, 6.274, 6.164], [1.108, 8.76, 8.274], [2.49, 8.138, 10.315], [6.443, 4.4, 7.657], [5.823, 9.786, 6.708], [7.312, 9.922, 6.119], [6.761, 1.297, 12.762], [1.628, 7.661, 5.938], [2.727, 6.832, 13.823], [1.634, 1.532, 14.523], [0.986, 2.712, 8.765], [5.941, 8.342, 9.265], [6.418, 5.698, 6.665], [5.719, 9.681, 8.336], [1.778, 1.946, 12.89], [9.49, 9.11, 13.232], [4.353, 1.982, 8.344], [0.433, 1.247, 6.282], [5.031, 0.62, 6.234], [8.786, 10.09, 6.671], [10.048, 9.987, 12.026], [5.147, 8.45, 10.711], [3.566, 7.9, 12.767], [1.553, 7.498, 9.175], [9.752, 8.802, 6.408], [9.444, 0.815, 5.82], [1.853, 4.984, 5.843], [3.222, 4.867, 11.572], [0.268, 5.162, 10.467], [7.144, 7.888, 15.114], [3.606, 0.593, 11.481], [1.633, 4.8, 11.293], [7.756, 1.459, 11.53], [6.189, 2.72, 10.177], [0.121, 3.906, 9.412], [8.699, 10.322, 8.287], [7.517, 8.26, 9.631], [6.872, 5.229, 11.116], [0.188, 0.748, 14.764], [0.338, 6.621, 9.762], [1.517, 1.85, 10.116], [2.088, 3.343, 7.777], [3.946, 6.103, 10.835], [8.344, 9.693, 9.701], [4.741, 3.075, 9.535], [8.365, 2.911, 11.01], [2.748, 0.602, 15.255], [5.295, 6.881, 6.808], [3.654, 7.551, 19.291], [7.839, 0.53, 23.536], [7.51, 9.28, 21.722], [4.579, 5.65, 19.479], [7.556, 0.774, 18.308], [9.582, 4.002, 17.225], [10.279, 0.534, 23.485], [4.982, 9.286, 21.526], [1.217, 6.193, 17.663], [9.962, 2.422, 16.061], [1.148, 4.029, 22.011], [2.588, 4.028, 23.538], [5.029, 7.534, 23.484], [8.984, 5.78, 23.111], [6.137, 4.246, 19.729], [7.838, 4.029, 23.54], [2.261, 2.279, 21.723], [10.423, 2.099, 19.403], [7.514, 7.544, 18.032], [3.94, 9.259, 17.383], [2.872, 7.437, 17.384], [6.713, 9.426, 18.095], [2.589, 0.528, 23.537], [9.29, 0.17, 19.096], [1.346, 9.192, 17.542], [1.125, 0.535, 19.959], [7.511, 2.281, 21.724], [3.733, 5.779, 23.112], [3.734, 9.278, 23.111], [6.398, 4.031, 22.012], [6.219, 7.408, 16.401], [7.551, 3.987, 18.182], [0.225, 9.281, 19.29], [2.261, 9.28, 21.723], [1.385, 2.964, 15.267], [6.197, 7.397, 19.653], [8.36, 5.752, 18.824], [0.645, 4.054, 19.697], [3.589, 2.237, 17.537], [3.537, 3.977, 19.58], [8.504, 2.488, 19.157], [0.876, 1.752, 17.631], [4.692, 2.273, 19.277], [1.147, 0.53, 22.012], [8.984, 2.28, 23.113], [10.279, 4.035, 23.481], [10.233, 2.287, 21.527], [6.98, 4.737, 16.493], [7.839, 7.529, 23.537], [1.148, 7.53, 22.009], [8.984, 9.279, 23.112], [2.588, 7.528, 23.535], [10.232, 9.289, 21.526], [10.232, 5.788, 21.526], [4.946, 9.286, 19.258], [3.71, 0.424, 19.267], [9.371, 7.962, 18.615], [10.387, 5.961, 19.187], [2.261, 5.778, 21.723], [2.703, 0.462, 17.378], [6.398, 7.53, 22.011], [6.154, 0.575, 19.912], [6.398, 0.529, 22.011], [0.966, 7.487, 19.97], [7.511, 5.779, 21.725], [10.28, 7.535, 23.482], [6.229, 2.317, 17.944], [3.734, 2.279, 23.113], [4.983, 2.285, 21.529], [5.028, 4.034, 23.484], [5.029, 0.531, 23.483], [4.982, 5.788, 21.528], [3.354, 7.024, 15.315], [5.236, 5.584, 15.51], [9.141, 3.304, 14.491], [8.795, 5.341, 15.373], [9.272, 0.964, 12.146], [5.069, 10.238, 12.863], [10.197, 3.216, 12.592], [8.17, 0.408, 14.347], [2.168, 3.96, 17.575], [1.172, 7.107, 13.894], [9.596, 9.286, 10.614], [8.429, 1.145, 16.494], [8.092, 6.798, 11.959], [4.018, 5.69, 17.508], [1.112, 10.267, 11.822], [0.183, 8.759, 15.121]]}, "structure_after_r2SCAN": {"cell_angstrom": [10.5, 10.5, 29.0], "elements": "O Si O Si O O O Si Si Si Si O O O O O O O Si O O O O O O O O Si Si O O O Si Si Si Si O O O O O Si O Si Si O O Si O O O Si Si Si O O Si O O O O O O O O O O Si Si O O Si O O O Hf Hf O O O O Hf Hf O O Hf O O O Hf Hf O Hf O O O O O O Hf Hf Hf O Hf Hf O O O O O O O O O Hf Hf Hf O O O O Hf Hf O O O Hf O O Hf O Hf Hf O Hf O O O O Hf O O O O O Ca O Ca O Ca Ca Ca Ca O O O Ca O O Ca", "tags": "0001110010001000011100110010001011000011000011100001111111001111101111101221112211222212211111211122221112111111111222212222221111212121221222221111111111111111", "positions_angstrom": [[5.39, 8.342, 6.094], [2.246, 3.444, 6.178], [2.34, 6.485, 8.162], [3.828, 7.616, 11.112], [9.786, 5.147, 11.643], [6.966, 9.17, 14.131], [1.194, 2.421, 5.46], [0.856, 8.887, 6.676], [7.376, 3.902, 10.237], [4.861, 2.137, 6.792], [2.404, 6.354, 6.533], [0.125, 1.775, 7.785], [7.465, 0.184, 10.475], [1.341, 10.381, 6.239], [5.27, 7.155, 8.41], [6.27, 3.005, 6.804], [5.158, 4.375, 8.653], [3.888, 3.456, 10.788], [2.383, 0.94, 11.228], [7.576, 6.57, 13.764], [3.773, 2.955, 5.885], [7.704, 4.504, 8.688], [9.032, 7.848, 15.546], [3.466, 5.182, 13.08], [3.962, 6.274, 6.164], [1.108, 8.76, 8.274], [2.542, 8.096, 10.275], [6.443, 4.4, 7.657], [5.823, 9.786, 6.708], [7.312, 9.922, 6.119], [6.944, 1.339, 12.751], [1.628, 7.661, 5.938], [2.952, 6.657, 13.769], [2.365, 1.465, 14.201], [0.986, 2.712, 8.765], [5.941, 8.342, 9.265], [6.418, 5.698, 6.665], [5.719, 9.681, 8.336], [2.235, 1.898, 12.582], [9.884, 9.102, 13.171], [4.353, 1.982, 8.344], [0.433, 1.247, 6.282], [5.031, 0.62, 6.234], [8.786, 10.09, 6.671], [10.271, 9.921, 11.884], [5.21, 8.394, 10.712], [3.561, 7.81, 12.688], [1.553, 7.498, 9.175], [9.752, 8.802, 6.408], [9.444, 0.815, 5.82], [1.853, 4.984, 5.843], [3.34, 4.818, 11.484], [0.337, 5.17, 10.461], [7.532, 7.821, 14.812], [3.856, 0.418, 11.16], [1.753, 4.796, 11.161], [7.884, 1.396, 11.482], [6.26, 2.66, 10.099], [0.121, 3.906, 9.412], [8.699, 10.322, 8.287], [7.536, 8.217, 9.555], [6.962, 5.102, 11.146], [1.013, 0.6, 14.529], [0.322, 6.632, 9.761], [1.619, 1.863, 10.03], [2.088, 3.343, 7.777], [4.037, 6.062, 10.741], [8.382, 9.632, 9.682], [4.805, 3.039, 9.512], [8.477, 2.812, 10.872], [3.64, 0.606, 14.726], [5.295, 6.881, 6.808], [4.477, 7.432, 18.898], [8.696, 0.402, 23.053], [8.368, 9.152, 21.24], [5.371, 5.513, 19.03], [8.366, 0.66, 17.928], [10.286, 3.982, 16.654], [11.136, 0.407, 23.002], [5.839, 9.158, 21.043], [1.955, 6.05, 17.256], [10.695, 2.298, 15.657], [2.005, 3.902, 21.528], [3.445, 3.901, 23.055], [5.886, 7.407, 23.002], [9.841, 5.652, 22.628], [6.937, 4.107, 19.218], [8.696, 3.902, 23.057], [3.118, 2.152, 21.24], [11.22, 1.968, 18.975], [8.259, 7.402, 17.572], [4.663, 9.181, 16.995], [3.554, 7.346, 17.067], [7.512, 9.318, 17.654], [3.446, 0.401, 23.054], [10.043, 0.093, 18.847], [2.078, 9.092, 17.117], [1.988, 0.378, 19.431], [8.368, 2.153, 21.241], [4.59, 5.651, 22.629], [4.591, 9.15, 22.628], [7.255, 3.904, 21.53], [6.7, 7.292, 16.13], [8.343, 3.909, 17.63], [0.948, 9.152, 18.873], [3.118, 9.152, 21.24], [2.116, 2.891, 14.945], [7.009, 7.314, 19.238], [9.118, 5.647, 18.392], [1.434, 3.936, 19.206], [4.375, 2.124, 17.119], [4.343, 3.845, 19.188], [9.35, 2.43, 18.598], [1.641, 1.662, 17.212], [5.539, 2.19, 18.816], [2.004, 0.402, 21.529], [9.842, 2.153, 22.63], [11.136, 3.907, 22.999], [11.09, 2.159, 21.044], [7.708, 4.724, 15.998], [8.696, 7.402, 23.054], [2.005, 7.402, 21.526], [9.841, 9.152, 22.629], [3.445, 7.401, 23.052], [11.089, 9.161, 21.043], [11.089, 5.661, 21.043], [5.762, 9.153, 18.803], [4.543, 0.34, 18.87], [10.151, 7.88, 18.03], [11.14, 5.824, 18.74], [3.118, 5.651, 21.24], [3.458, 0.369, 17.118], [7.255, 7.402, 21.528], [6.967, 0.483, 19.454], [7.254, 0.402, 21.528], [1.748, 7.374, 19.482], [8.368, 5.651, 21.242], [11.136, 7.407, 22.999], [7.057, 2.192, 17.44], [4.59, 2.151, 22.63], [5.84, 2.158, 21.046], [5.886, 3.906, 23.001], [5.886, 0.404, 23.0], [5.839, 5.661, 21.045], [3.874, 6.912, 15.062], [5.834, 5.453, 15.121], [9.75, 3.037, 14.092], [9.5, 5.243, 14.694], [9.43, 0.864, 11.985], [5.153, 10.351, 13.032], [10.571, 2.94, 12.142], [8.457, 0.338, 14.177], [2.928, 3.863, 17.152], [1.402, 6.813, 14.049], [9.643, 9.164, 10.557], [9.279, 0.896, 16.132], [8.214, 6.78, 11.664], [4.691, 5.536, 17.115], [1.29, 10.253, 11.524], [0.614, 8.749, 15.082]]}, "run_times": ["melt and quench of 2 cells with the learned potential PET-MAD, 64 runs (160 atoms): 2,224 to 5,007 s each on 4 vCPUs (AMD EPYC, Intel Xeon).", "r²SCAN relaxation, 128 runs (160 atoms): 94 to 841 s each on 16 vCPUs (AMD EPYC, Intel Xeon).", "HSE06 single point, 4 runs (160 atoms): 440 to 697 s each on 16 vCPUs (AMD EPYC, Intel Xeon)."]}